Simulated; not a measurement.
{"formula": "LaAu2Ge3", "space_group": "I4/mmm", "property": "relaxed structure and formation energy", "method": {"name": "r²SCAN", "program": "our DFT code", "known_error": "On alloys and other crystals with few anions or none in our tests, it missed measured formation enthalpies by 0.05 eV per atom and volumes by 1.5% on average. Its competing phases and elements may have used any of our builds. Put on one zero, their energies agreed within 0.13 meV per atom in nine of ten, but about one magnetic run in fifty ended in another state."}, "notes": ["A learned potential took the relaxation's first steps, and DFT finished it. No distortion of lower symmetry was looked for, except any that an order of spins or orbitals brings, so the crystal may be unstable against one.", "The values with spin–orbit coupling rest on a further run, with no atom moved. All the others leave it out. In our tests on six compounds, our DFT code and VASP differed by 0.01 eV per atom on average in the coupling's effect on the formation energy.", "The hull is built from a list of measured and predicted phases of these elements, in the same method. Most of those were relaxed by a learned potential and then loosely by DFT, which in a few left the potential's cell as it was.", "In our tests the cohesive energies of 22 transition metals missed by 0.4 eV per atom on average, and a compound carries its elements' errors in proportion.", "The states at the Fermi level are averaged over about 0.1 eV.", "A label such as Au1 counts that element's sites, in the structure's order.", "The formation energy is relative to double hcp La, fcc Au and diamond Ge.", "Our list of phases has no other structure of this formula, so none was compared."], "values": {"formation_energy_eV_per_atom": -0.455, "energy_above_hull_meV_per_atom": 81, "cohesive_energy_eV_per_atom": 4.19, "band_gap_eV": 0.0, "states_at_fermi_level_per_eV_per_atom": 0.31, "unenhanced_sommerfeld_coefficient_mJ_per_K2_per_mol_of_atoms": 0.74, "density_g_per_cm3": 9.82, "volume_Å3_per_atom": 21.15, "magnetic_order": "none", "formation_energy_with_spin_orbit_eV_per_atom": -0.473, "band_gap_with_spin_orbit_eV": 0.0, "states_at_fermi_level_with_spin_orbit_per_eV_per_atom": 0.32, "dimensions_of_bonding": 3, "is_polar": false, "nearest_neighbours_Å": {"Ge–Ge": 2.47, "Au–Ge": 2.51, "La–Ge": 3.34}, "neighbours": {"La": "8 Ge (4 at 3.34 and 4 at 3.45 Å) and 8 Au (4 at 3.39 and 4 at 3.42 Å) [1 more Ge at 4.04 Å]", "Au1": "4 Ge at 2.63 Å, 4 Au at 3.12 Å and 4 La at 3.42 Å", "Au2": "5 Ge (1 at 2.51 and 4 at 2.58 Å) and 4 La at 3.39 Å", "Ge1": "5 Au (1 at 2.51 and 4 at 2.63 Å) and 4 La at 3.34 Å", "Ge2": "1 Ge at 2.47 Å, 2 Au at 2.58 Å and 2 La at 3.45 Å [4 more Ge at 3.12 Å]"}, "lowest_mixture_of_other_formulas": [{"formula": "LaAu2Ge2", "space_group": "I4/mmm", "share_of_atoms": 0.833, "formation_energy_eV_per_atom": -0.643, "structure_is_by_analogy": true}, {"formula": "Ge", "share_of_atoms": 0.167}], "energy_above_that_mixture_meV_per_atom": 81}, "structure": {"cell": {"a": 4.418, "c": 26.006}, "sites": [["La", "4e", 0, 0, 0.1494], ["Au", "4d", 0, 0.5, 0.25], ["Au", "4e", 0, 0, 0.4012], ["Ge", "4e", 0, 0, 0.3047], ["Ge", "8g", 0, 0.5, 0.0475]], "relaxed_in": "r²SCAN", "before_relaxation": {"source": "a calculated one from the Alexandria database", "space_group": "I4/mmm", "cell": {"a": 4.44, "c": 26.381}, "sites": [["La", "4e", 0, 0, 0.1501], ["Au", "4d", 0, 0.5, 0.25], ["Au", "4e", 0, 0, 0.4003], ["Ge", "4e", 0, 0, 0.3046], ["Ge", "8g", 0, 0.5, 0.0477]]}}, "notes_on_the_results": {"notes": ["No lower state came from starting with parallel spins."]}, "run_times": {"relaxation_and_ground_state": ["The learned potential PET-MAD, first guess at the structure, which DFT may not use (12 atoms): 10 s on 4 vCPUs (Intel Xeon).", "Our DFT code, r²SCAN single point, 5 runs (12 atoms): from 16 s (128 k-points, light settings) to 38 s (400 k-points) on 4 vCPUs (Intel Xeon), summing to 2.0 min.", "Our DFT code, r²SCAN relaxation, 2 runs (12 atoms): 8 s (144 k-points, 5 steps) and 15 s (400 k-points, 4 steps) on 16 vCPUs.", "Our DFT code, r²SCAN single point with band energies (12 atoms, 243 k-points, bands at 127 k-points): 28 s on 16 vCPUs (Intel Xeon).", "Our DFT code, r²SCAN single point with density of states (12 atoms, 147 k-points, 1,176-point k-mesh for the density of states): 11 s on 16 vCPUs (AMD EPYC).", "Our DFT code, r²SCAN+SOC single point with density of states (12 atoms, 147 k-points, 1,176-point k-mesh for the density of states): 37 s on 16 vCPUs (Intel Xeon).", "Together these used 35 vCPU-minutes."]}}